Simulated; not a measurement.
{"series": "Responses to fields and strains: GaN with 4 Zn on cation sites and 4 X on cation sites, in a cell of 48 formula units, as a film at -2% strain", "what_changes": "the element X", "about": "These values are gathered from the members' own records, and the series may have further members that aren't given here. A pair of members is compared in the methods that have both. The methods disagree on it if two put it in opposite orders, each by more than any stated margin, and it's otherwise too close to tell if one is within that margin. Signs are counted likewise. A percentage is null where the mean size is within the margin. Agreement between methods doesn't show that they're right.", "quantities": [{"quantity": "the wurtzite phase's static permittivity along c", "methods_and_checks": ["DFT, for one domain at 0 K, from structures that the learned potential PET-MAD proposed. Each functional has its own relaxations. Against measurements, the static permittivity of stress-free cells in r²SCAN+rVV10 had errors of +0 to +1% (2 values) in GaN."], "members": [{"member": "Ti", "r²SCAN+rVV10": 11.8, "r²SCAN": 11.92, "PBEsol": 12.59, "LDA": 12.12}, {"member": "Zr", "r²SCAN+rVV10": 12.13, "r²SCAN": 12.23, "PBEsol": 12.83, "LDA": 12.37}, {"member": "Hf", "r²SCAN+rVV10": 11.6, "r²SCAN": 11.7, "PBEsol": 12.29, "LDA": 11.81}, {"member": "Si", "r²SCAN+rVV10": 10.65, "r²SCAN": 10.76, "PBEsol": 11.32, "LDA": 10.84}], "agreement": {"margin": 0.05, "all methods": {"on_each_member's_sign": {"agree": 4, "disagree": 0}, "on_each_pair's_order": {"agree": 6, "disagree": 0}}, "r²SCAN against r²SCAN+rVV10": {"on_each_member's_sign": {"agree": 4, "disagree": 0}, "on_each_pair's_order": {"agree": 6, "disagree": 0}, "mean_difference": 0.107, "mean_absolute_difference_as_percent_of_the_mean_size": 0.9, "mean_absolute_difference_in_changes_between_members_as_percent_of_their_mean_size": 1.5}, "PBEsol against r²SCAN+rVV10": {"on_each_member's_sign": {"agree": 4, "disagree": 0}, "on_each_pair's_order": {"agree": 6, "disagree": 0}, "mean_difference": 0.712, "mean_absolute_difference_as_percent_of_the_mean_size": 6.2, "mean_absolute_difference_in_changes_between_members_as_percent_of_their_mean_size": 8.0}, "LDA against r²SCAN+rVV10": {"on_each_member's_sign": {"agree": 4, "disagree": 0}, "on_each_pair's_order": {"agree": 6, "disagree": 0}, "mean_difference": 0.24, "mean_absolute_difference_as_percent_of_the_mean_size": 2.1, "mean_absolute_difference_in_changes_between_members_as_percent_of_their_mean_size": 9.1}}}, {"quantity": "the wurtzite phase's e33, in C/m²", "methods_and_checks": ["DFT, for one domain at 0 K, from structures that the learned potential PET-MAD proposed. Each functional has its own relaxations. This quantity wasn't checked against measurements in GaN."], "members": [{"member": "Ti", "r²SCAN+rVV10": 0.6, "r²SCAN": 0.53, "PBEsol": 0.57, "LDA": 0.64}, {"member": "Zr", "r²SCAN+rVV10": 0.86, "r²SCAN": 0.78, "PBEsol": 0.81, "LDA": 0.9}, {"member": "Hf", "r²SCAN+rVV10": 0.8, "r²SCAN": 0.72, "PBEsol": 0.75, "LDA": 0.82}, {"member": "Si", "r²SCAN+rVV10": 0.52, "r²SCAN": 0.45, "PBEsol": 0.49, "LDA": 0.57}], "agreement": {"margin": 0.015, "all methods": {"on_each_member's_sign": {"agree": 4, "disagree": 0}, "on_each_pair's_order": {"agree": 6, "disagree": 0}}, "r²SCAN against r²SCAN+rVV10": {"on_each_member's_sign": {"agree": 4, "disagree": 0}, "on_each_pair's_order": {"agree": 6, "disagree": 0}, "mean_difference": -0.075, "mean_absolute_difference_as_percent_of_the_mean_size": 10.8, "mean_absolute_difference_in_changes_between_members_as_percent_of_their_mean_size": 3.3}, "PBEsol against r²SCAN+rVV10": {"on_each_member's_sign": {"agree": 4, "disagree": 0}, "on_each_pair's_order": {"agree": 6, "disagree": 0}, "mean_difference": -0.04, "mean_absolute_difference_as_percent_of_the_mean_size": 5.8, "mean_absolute_difference_in_changes_between_members_as_percent_of_their_mean_size": 6.6}, "LDA against r²SCAN+rVV10": {"on_each_member's_sign": {"agree": 4, "disagree": 0}, "on_each_pair's_order": {"agree": 6, "disagree": 0}, "mean_difference": 0.0375, "mean_absolute_difference_as_percent_of_the_mean_size": 5.4, "mean_absolute_difference_in_changes_between_members_as_percent_of_their_mean_size": 7.4}}}, {"quantity": "the wurtzite phase's d33 with its plane clamped, in pm/V", "methods_and_checks": ["DFT, for one domain at 0 K, from structures that the learned potential PET-MAD proposed. Each functional has its own relaxations. This quantity wasn't checked against measurements in GaN."], "members": [{"member": "Ti", "r²SCAN+rVV10": 1.5, "r²SCAN": 1.33, "PBEsol": 1.49, "LDA": 1.57}, {"member": "Zr", "r²SCAN+rVV10": 2.28, "r²SCAN": 2.1, "PBEsol": 2.28, "LDA": 2.36}, {"member": "Hf", "r²SCAN+rVV10": 2.11, "r²SCAN": 1.93, "PBEsol": 2.07, "LDA": 2.12}, {"member": "Si", "r²SCAN+rVV10": 1.19, "r²SCAN": 1.04, "PBEsol": 1.19, "LDA": 1.27}], "agreement": {"margin": 0.05, "all methods": {"on_each_member's_sign": {"agree": 4, "disagree": 0}, "on_each_pair's_order": {"agree": 6, "disagree": 0}}, "r²SCAN against r²SCAN+rVV10": {"on_each_member's_sign": {"agree": 4, "disagree": 0}, "on_each_pair's_order": {"agree": 6, "disagree": 0}, "mean_difference": -0.17, "mean_absolute_difference_as_percent_of_the_mean_size": 9.6, "mean_absolute_difference_in_changes_between_members_as_percent_of_their_mean_size": 2.6}, "PBEsol against r²SCAN+rVV10": {"on_each_member's_sign": {"agree": 4, "disagree": 0}, "on_each_pair's_order": {"agree": 6, "disagree": 0}, "mean_difference": -0.0125, "mean_absolute_difference_as_percent_of_the_mean_size": 0.7, "mean_absolute_difference_in_changes_between_members_as_percent_of_their_mean_size": 3.4}, "LDA against r²SCAN+rVV10": {"on_each_member's_sign": {"agree": 4, "disagree": 0}, "on_each_pair's_order": {"agree": 6, "disagree": 0}, "mean_difference": 0.06, "mean_absolute_difference_as_percent_of_the_mean_size": 3.4, "mean_absolute_difference_in_changes_between_members_as_percent_of_their_mean_size": 5.7}}}, {"quantity": "the wurtzite phase's thickness coupling kt², in %", "methods_and_checks": ["DFT, for one domain at 0 K, from structures that the learned potential PET-MAD proposed. Each functional has its own relaxations. This quantity wasn't checked against measurements in GaN."], "members": [{"member": "Ti", "r²SCAN+rVV10": 0.9, "r²SCAN": 0.7, "PBEsol": 0.7, "LDA": 0.9}, {"member": "Zr", "r²SCAN+rVV10": 1.8, "r²SCAN": 1.5, "PBEsol": 1.6, "LDA": 1.9}, {"member": "Hf", "r²SCAN+rVV10": 1.6, "r²SCAN": 1.3, "PBEsol": 1.4, "LDA": 1.6}, {"member": "Si", "r²SCAN+rVV10": 0.7, "r²SCAN": 0.5, "PBEsol": 0.6, "LDA": 0.7}], "agreement": {"margin": 0.15, "all methods": {"on_each_member's_sign": {"agree": 4, "disagree": 0}, "on_each_pair's_order": {"agree": 5, "disagree": 0, "too_close_to_tell": 1}}, "r²SCAN against r²SCAN+rVV10": {"on_each_member's_sign": {"agree": 4, "disagree": 0}, "on_each_pair's_order": {"agree": 6, "disagree": 0}, "mean_difference": -0.25, "mean_absolute_difference_as_percent_of_the_mean_size": 20.0, "mean_absolute_difference_in_changes_between_members_as_percent_of_their_mean_size": 10.0}, "PBEsol against r²SCAN+rVV10": {"on_each_member's_sign": {"agree": 4, "disagree": 0}, "on_each_pair's_order": {"agree": 5, "disagree": 0, "too_close_to_tell": 1}, "mean_difference": -0.175, "mean_absolute_difference_as_percent_of_the_mean_size": 14.0, "mean_absolute_difference_in_changes_between_members_as_percent_of_their_mean_size": 7.5}, "LDA against r²SCAN+rVV10": {"on_each_member's_sign": {"agree": 4, "disagree": 0}, "on_each_pair's_order": {"agree": 6, "disagree": 0}, "mean_difference": 0.025, "mean_absolute_difference_as_percent_of_the_mean_size": 2.0, "mean_absolute_difference_in_changes_between_members_as_percent_of_their_mean_size": 7.5}}}, {"quantity": "the wurtzite phase's C33, in GPa", "methods_and_checks": ["DFT, for one domain at 0 K, from structures that the learned potential PET-MAD proposed. Each functional has its own relaxations. Against measurements, the stiffness of stress-free cells in r²SCAN+rVV10 had errors of −2 to +5% (5 values) in GaN."], "members": [{"member": "Ti", "r²SCAN+rVV10": 401.0, "r²SCAN": 396.0, "PBEsol": 380.0, "LDA": 407.0}, {"member": "Zr", "r²SCAN+rVV10": 375.0, "r²SCAN": 371.0, "PBEsol": 356.0, "LDA": 380.0}, {"member": "Hf", "r²SCAN+rVV10": 379.0, "r²SCAN": 375.0, "PBEsol": 360.0, "LDA": 385.0}, {"member": "Si", "r²SCAN+rVV10": 439.0, "r²SCAN": 432.0, "PBEsol": 415.0, "LDA": 446.0}], "agreement": {"margin": 1.5, "all methods": {"on_each_member's_sign": {"agree": 4, "disagree": 0}, "on_each_pair's_order": {"agree": 6, "disagree": 0}}, "r²SCAN against r²SCAN+rVV10": {"on_each_member's_sign": {"agree": 4, "disagree": 0}, "on_each_pair's_order": {"agree": 6, "disagree": 0}, "mean_difference": -5.0, "mean_absolute_difference_as_percent_of_the_mean_size": 1.3, "mean_absolute_difference_in_changes_between_members_as_percent_of_their_mean_size": 4.7}, "PBEsol against r²SCAN+rVV10": {"on_each_member's_sign": {"agree": 4, "disagree": 0}, "on_each_pair's_order": {"agree": 6, "disagree": 0}, "mean_difference": -20.8, "mean_absolute_difference_as_percent_of_the_mean_size": 5.2, "mean_absolute_difference_in_changes_between_members_as_percent_of_their_mean_size": 7.9}, "LDA against r²SCAN+rVV10": {"on_each_member's_sign": {"agree": 4, "disagree": 0}, "on_each_pair's_order": {"agree": 6, "disagree": 0}, "mean_difference": 6.0, "mean_absolute_difference_as_percent_of_the_mean_size": 1.5, "mean_absolute_difference_in_changes_between_members_as_percent_of_their_mean_size": 2.8}}}]}